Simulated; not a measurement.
{"formula": "MgZn7O8", "space_group": "Cm", "property": "point defect", "of": {"defect": "interstitial O"}, "method": {"name": "HSE06 supercell at one k-point, with the atoms held where r²SCAN left them after a search in PBEsol, and corrected for its size", "program": "VASP 6.6.1, with our DFT code for the band gap and the permittivities, and pydefect 0.10.1 for the correction", "known_error": "This sort of defect wasn't checked systematically, but donors' levels deeper than 0.1 eV were 0.3 eV from measured ones on average, and anion vacancies' 0.5 eV."}, "notes": ["Charges from +2 to −2 were calculated, in a supercell of 64 atoms whose images lie 10.0 Å apart. There, at one mean-value k-point, away from Γ, VASP relaxed 18 defect structures with PBEsol, and then, with r²SCAN, the best at each charge that the defect held. A relaxation stops, often at its first step in the second functional, once it is predicted to gain under 4 meV more in the first or 8 meV in the second, and that gain is counted. One that runs out of steps may have up to 50 meV left. The size correction (after Kumagai and Oba) uses a static permittivity of 8.2 to 9.1 by axis.", "Each charge's spin was chosen in PBEsol, at a k-point that splits degenerate levels, so a higher one may be the true one. Only its likeliest places were calculated, so a lower one may have been missed. Only the nearest neighbours are listed, so longer bonds may be left out.", "The remaining notes are on the crystal's structure and ground state.", "The gap of an oxide of Zn, Cd, In or tetravalent Sn in r²SCAN is often half the real one."], "caution": "Some of these results are doubtful; see the notes after them.", "structure": {"cell": {"a": 10.398, "b": 6.478, "c": 7.649, "beta": 132.82}, "sites": [["Mg", "2a", 0, 0, 0], ["Zn", "2a", 0.0854, 0, 0.6678], ["Zn", "2a", 0.5023, 0, 0.0019], ["Zn", "2a", 0.5832, 0, 0.6656], ["Zn", "4b", 0.2499, 0.2514, 0.4994], ["Zn", "4b", 0.3349, 0.2482, 0.167], ["O", "2a", 0.1894, 0, 0.9999], ["O", "2a", 0.2754, 0, 0.6672], ["O", "2a", 0.6926, 0, 0.0006], ["O", "2a", 0.775, 0, 0.6682], ["O", "4b", 0.0245, 0.2493, 0.166], ["O", "4b", 0.441, 0.2505, 0.5001]], "relaxed_in": "r²SCAN", "starting_structure": "an ordered model of a disordered alloy, made by putting other elements into a structure from the Materials Project or the Crystallography Open Database and relaxing it with the learned potential PET-OMat"}, "values": {"host_band_gap_eV": 2.82, "stable_charges": [1, 0, -2], "transition_levels": [{"charges": "+1/0", "above_valence_band_eV": 0.52, "below_conduction_band_eV": 2.3}, {"charges": "0/-2", "above_valence_band_eV": 2.73, "below_conduction_band_eV": 0.09}]}, "ground_state": {"method": "r²SCAN", "program": "our DFT code", "energy_above_hull_meV_per_atom": 12, "magnetic_order": "none"}, "notes_on_the_results": {"notes": ["VASP then ran HSE06 on five of the defect's structures and on the perfect cell, with the atoms held. Those are the states that were stable in r²SCAN or might become so, and the hybrid hasn't tested any other charge. The valence-band top is the perfect cell's highest level, moved by r²SCAN's step from its k-point to the true top, and the gap of 2.8 eV is HSE06's by our DFT code.", "As the Fermi level rises through the gap, the defect's charge goes from +1 to 0, then −2. (+1/0) lies 0.52 eV above the valence-band top and 2.30 eV below the conduction-band bottom. (0/−2) lies 2.73 eV above the valence-band top and 0.09 eV below the conduction-band bottom. It takes more than one electron at once (negative U), and there the charge −1 lies 0.35 eV higher.", "Counting from the valence-band top, the study from r²SCAN's energies, in the same gap, has (+1/0) at 0.80 eV; (0/−2) at 2.57 eV.", "At a charge of −2, it has 1 Mg at 1.99 Å, 5 Zn at 2.01 to 2.26 Å and 1 O at 2.42 Å. At a charge of 0, it has 1 O at 1.49 Å, and one O atom has moved 0.8 Å away from it. At a charge of +1, with one unpaired electron and 75% of the atoms' spin on two O, it has 1 O at 1.38 Å, and one O atom has moved 0.8 Å away from it.", "At a charge of +1, HSE06 leaves a force of 2.3 eV/Å, net of any in the perfect cell, on an atom, so that state might gain up to some tenths of an eV by relaxing.", "That near the conduction-band bottom, and at so high a charge, (0/−2) may not lie in the gap at all, given the error of the correction for the cell's size.", "HSE06 often makes so wide a gap too narrow, by a few tenths of an eV or, in the widest, by over 2 eV, so levels may lie further from one edge or both than is given, and one just inside the true gap may be missed."]}, "run_times": {"this_property": ["Our DFT code, r²SCAN single point (16 atoms, 45 k-points): 9 s on 4 vCPUs (AMD EPYC 9R45).", "Our DFT code, HSE06 single point (16 atoms, 45 k-points): 49 s on 16 vCPUs (Intel Xeon 6975P-C).", "Our DFT code, r²SCAN single point with band energies (16 atoms, 100 k-points, bands at 4 k-points): 26 s on 4 vCPUs (Intel Xeon 6975P-C).", "Our DFT code, r²SCAN DFPT Γ-point phonons, permittivity and Born charges with their ground state (16 atoms, 96 k-points, 336-point k-mesh for the density and further k-points of its own for the field's response): 19 min on 4 vCPUs (Intel Xeon Platinum 8488C).", "pydefect, finite-size charge corrections, 27 runs: 2 to 5 s each on 4 vCPUs, summing to 76 s.", "Its runs, timed or not, include those on the perfect crystal, and the semilocal search for the defect's structures."]}}